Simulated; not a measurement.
{"formula": "Ca2FeIr4Ge3", "space_group": "P-4m2", "property": "magnetic ground state among collinear orders", "method": {"name": "r²SCAN", "program": "dft", "known_error": "On metals of V to Ni other than oxides and halides in our tests, it told rightly whether a magnet has a net moment or is an antiferromagnet in 82 of 96, made strong magnets' net moments 14% too large on average, and gave moments to 13 of 22 that have no magnetic order. Its competing phases and elements may have used any of our builds. Put on one zero, their energies agreed within 0.13 meV per atom in nine of ten, but about one magnetic run in fifty ended in another state."}, "notes": ["The moments are spins alone, and a site's is that within a sphere whose radius is about 0.4 of its atom's shortest bond.", "The values with spin–orbit coupling rest on a further run, with no atom moved and the spins started along c. All the others leave it out.", "r²SCAN puts the magnetic metals Cr, Fe and Co too low in energy beside many of their compounds, so one that has been made can seem unstable, most of all where that element is among its competing phases.", "Plain r²SCAN's moments in the antiferromagnetic metals that we tested were about right where the measured ones are large, but 1 to 2 μB too high where those are about 2 μB or less. Plain r²SCAN also gives moments, small or large, to many metals that have no magnetic order."], "caution": "Some of these results are doubtful; see the notes after them.", "structure": {"cell": {"a": 4.17, "c": 10.197}, "sites": [["Ca", "2g", 0, 0.5, 0.2529], ["Fe", "1a", 0, 0, 0], ["Ir", "1c", 0.5, 0.5, 0.5], ["Ir", "1d", 0, 0, 0.5], ["Ir", "2g", 0, 0.5, 0.8706], ["Ge", "1b", 0.5, 0.5, 0], ["Ge", "2g", 0, 0.5, 0.6304]], "relaxed_in": "r²SCAN", "starting_structure": "a calculated one from the Alexandria database"}, "values": {"magnetic_order": "antiferromagnetic", "kind_of_order_is_decided_in_this_method": true, "net_moment_μB_per_formula_unit": 0.0, "site_moments_μB": {"Fe": [3.11, -3.11]}, "with_spin_orbit": {"sizes_of_spin_moments_μB": {"Fe": 3.1}}, "without_it_on_the_same_k_points": {"sizes_of_spin_moments_μB": {"Fe": 3.11}}, "list_of_orders": [{"order": "the ground state's order (spins opposed in all of the Fe–Fe pairs at 4.14 Å and all at 10.36 Å)", "energy_meV_per_magnetic_atom": -122}, {"order": "spins opposed in all of the Fe–Fe pairs at 4.14 Å and half at 10.36 Å", "energy_meV_per_magnetic_atom": -94}, {"order": "spins opposed in all of the Fe–Fe pairs at 4.14 Å and none at 10.36 Å", "energy_meV_per_magnetic_atom": -88}, {"order": "spins opposed in half of the Fe–Fe pairs at 4.14 Å and none at 10.36 Å", "energy_meV_per_magnetic_atom": -76}, {"order": "parallel spins", "energy_meV_per_magnetic_atom": 0}]}, "ground_state": {"method": "r²SCAN", "program": "dft", "energy_above_hull_meV_per_atom": 12}, "notes_on_the_results": {"notes": ["By their coarse meshes of k-points, the list's energies can be several meV off.", "Spins are opposed in all of the Fe–Fe pairs at 4.17 Å and in none at 5.90 Å. The spins form alternating (111) layers, 2.8 Å apart.", "This is the lowest state found from eight collinear starts. The list's distances and energies, per Fe, are from rougher runs with fewer k-points, on the structure relaxed from parallel spins. With the two compared states relaxed and with the full k-points, this state lies 149 meV per Fe below parallel spins. The list leaves out further states, from −59 up."]}}